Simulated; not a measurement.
{"material": "amorphous Al₀.₇Mg₀.₃O₁.₃₅ on 4H-SiC", "family": "amorphous insulators on GaN and silicon carbide", "design": {"channel": "4H-SiC", "host": "Al", "guest": "Mg", "share": 0.3, "nitrogen": 0}, "what": "one cell of amorphous Al₀.₇Mg₀.₃O₁.₃₅", "formula": "Al38Mg16O73", "method": "Quenched from the melt with the learned potential PET-MAD, which also gave the vibrations, and relaxed with its cell in r²SCAN (our DFT code). The gap with vibrations is from one snapshot, so its difference from the gap at rest is noisy. A gap is at Γ. It passes over one filled level for every 20 anions, and up to as many empty ones that are spread over fewer than ten atoms. Our DFT code is version 0.2.0, and VASP is version 6.6.1, in our patched build r10. PET-MAD gives forces in two ways, as the gradient of its energy and by a quicker direct prediction, which needn't agree with it. This cell was quenched with the gradient, and the glasses in the method's own check against measurements with the direct forces. The optical permittivity is from r²SCAN in VASP.", "check_against_measurements": {"summary": "Barriers for holes were compared with 18 photoemission values from three groups, mostly of simple oxides on GaN. A change of insulator within one group's values was 0.63 eV off, against 1.03 eV for predicting no change, but among the metal oxides alone it was hardly better than predicting no change. Barriers for electrons failed the same check (1.6 eV off, no better than no change), and oxynitrides, the interface's own dipole and the other properties are unchecked.", "properties": {"barrier for holes": {"bar": "missed, with an error in a change of 0.63 eV, where 0.5 was allowed and predicting no change gives 1.03", "least_change_taken_as_resolved": "0.65 eV"}}, "failed": {"barrier for electrons": "an error in a change of 1.63 eV, against a bar of 0.50 and 1.60 for predicting no change"}}, "known_limit": "Against 12 measured cases on GaN and SiC, ten of this method's conduction edges were within about 0.8 eV, as often high as low. MgO's was about 3 eV too low, and that of an oxide of Al and Ti 1.5 eV too high. So a change in the barrier for electrons between insulators was no better than predicting none.", "caveats": ["By our own rule, a cell is partly crystallised if its cations' strongest Bragg peak is over half a perfect crystal's. Glassy ones have 0.15 to 0.4 of it, and some lie between.", "The hybrid's gaps of these glasses can miss those of real films by about 2 eV either way. Silica's is 9.9 eV against a measured 8.9 (Afanas'ev and Stesmans, 2000), and MgO's barriers on GaN are 2.3 eV for holes and 0.1 for electrons, against a measured 1.2 and 2.8 (Supardan and colleagues, 2019)."], "quench_ps": 13.8, "partly_crystallised": false, "density_g_cm3": 2.994, "optical_permittivity_zz": 2.725, "gap_ev": {"r2scan": 4.213, "hse06": 5.262, "dielectric_dependent_pbe0": 7.168, "dielectric_dependent_pbe0_with_vibrations": 7.002}, "cations": {"Al": {"anions_around": 4.368, "median_bond_angstrom": 1.794}, "Mg": {"anions_around": 4.75, "median_bond_angstrom": 2.044}}, "largest_force_left_ev_angstrom": 0.016, "structure_from_learned_potential": {"lattice_angstrom": [[11.258, 0.0, 0.0], [0.0, 11.258, 0.0], [0.0, 0.0, 11.258]], "sites_fractional": [["O", 0.9714, 0.981, 0.1132], ["Mg", 0.6585, 0.9795, 0.3593], ["O", 0.1962, 0.52, 0.122], ["Al", 0.7534, 0.5011, 0.3022], ["O", 0.4063, 0.6053, 0.0058], ["O", 0.6958, 0.0216, 0.1105], ["O", 0.1838, 0.9889, 0.3016], ["O", 0.0246, 0.142, 0.9638], ["Al", 0.9398, 0.8402, 0.481], ["Al", 0.1077, 0.0685, 0.0778], ["O", 0.4324, 0.208, 0.6035], ["O", 0.0044, 0.3971, 0.4807], ["O", 0.6792, 0.7953, 0.7679], ["O", 0.6739, 0.1841, 0.8653], ["Mg", 0.857, 0.8341, 0.8091], ["O", 0.3378, 0.829, 0.3906], ["Al", 0.7467, 0.6781, 0.1098], ["O", 0.8724, 0.3626, 0.9095], ["Al", 0.2413, 0.4687, 0.3633], ["Al", 0.4114, 0.8903, 0.2537], ["Al", 0.4555, 0.1586, 0.3554], ["Al", 0.9282, 0.0466, 0.3516], ["Mg", 0.1522, 0.684, 0.5488], ["Al", 0.9534, 0.2704, 0.0106], ["Al", 0.5277, 0.3429, 0.1756], ["Al", 0.1848, 0.1497, 0.2966], ["O", 0.5898, 0.1993, 0.1563], ["Al", 0.8734, 0.5251, 0.9], ["Mg", 0.292, 0.2635, 0.5256], ["Al", 0.2023, 0.3453, 0.1176], ["O", 0.8785, 0.8165, 0.6321], ["O", 0.3769, 0.375, 0.1255], ["O", 0.2113, 0.699, 0.889], ["O", 0.0403, 0.5443, 0.9146], ["Al", 0.1829, 0.0812, 0.67], ["O", 0.5331, 0.9859, 0.7882], ["O", 0.2733, 0.9931, 0.575], ["O", 0.7105, 0.5169, 0.8718], ["O", 0.5168, 0.6357, 0.7882], ["Al", 0.9714, 0.8371, 0.1848], ["Mg", 0.792, 0.2824, 0.7717], ["O", 0.9296, 0.66, 0.4826], ["O", 0.6102, 0.6949, 0.0386], ["O", 0.7842, 0.0974, 0.3156], ["Al", 0.3533, 0.5209, 0.6252], ["Al", 0.6412, 0.7421, 0.3599], ["Al", 0.8995, 0.6593, 0.641], ["Al", 0.6654, 0.4686, 0.582], ["O", 0.3051, 0.1686, 0.3898], ["Mg", 0.4535, 0.0324, 0.5964], ["O", 0.5767, 0.3755, 0.0108], ["O", 0.438, 0.151, 0.9786], ["O", 0.5389, 0.0628, 0.4457], ["O", 0.6831, 0.463, 0.4323], ["O", 0.0556, 0.6496, 0.684], ["O", 0.3243, 0.6679, 0.5824], ["O", 0.2959, 0.5164, 0.7735], ["O", 0.7286, 0.653, 0.2651], ["Mg", 0.0266, 0.5467, 0.1033], ["Al", 0.5494, 0.2528, 0.9244], ["O", 0.4852, 0.9267, 0.0417], ["Al", 0.5226, 0.8235, 0.7659], ["Al", 0.7379, 0.1556, 0.1814], ["Mg", 0.0623, 0.9878, 0.8751], ["O", 0.1978, 0.179, 0.14], ["O", 0.2699, 0.1063, 0.8029], ["O", 0.0383, 0.3605, 0.1045], ["O", 0.8438, 0.5618, 0.0564], ["Al", 0.5245, 0.0621, 0.1023], ["O", 0.7285, 0.8412, 0.442], ["O", 0.9109, 0.4872, 0.2875], ["O", 0.1968, 0.9681, 0.996], ["O", 0.4997, 0.4613, 0.599], ["O", 0.0119, 0.8235, 0.8902], ["O", 0.8361, 0.8051, 0.1049], ["Al", 0.6823, 0.0358, 0.8147], ["O", 0.7971, 0.9678, 0.901], ["O", 0.4369, 0.047, 0.2337], ["O", 0.3588, 0.552, 0.29], ["Al", 0.0645, 0.6875, 0.8358], ["Al", 0.323, 0.2305, 0.8821], ["O", 0.8669, 0.6542, 0.8053], ["O", 0.7608, 0.0275, 0.6798], ["Al", 0.4684, 0.7712, 0.0368], ["O", 0.0834, 0.7348, 0.1594], ["O", 0.9348, 0.886, 0.3243], ["O", 0.3434, 0.7822, 0.1503], ["O", 0.4097, 0.8026, 0.8782], ["Mg", 0.7467, 0.3979, 0.0514], ["Al", 0.8203, 0.9518, 0.0502], ["Al", 0.1585, 0.4488, 0.8418], ["O", 0.6682, 0.3392, 0.6682], ["Al", 0.9907, 0.536, 0.4147], ["O", 0.832, 0.252, 0.1115], ["Al", 0.0309, 0.3124, 0.6108], ["Al", 0.4289, 0.7535, 0.504], ["Al", 0.3548, 0.6479, 0.8539], ["O", 0.7444, 0.5898, 0.635], ["O", 0.5019, 0.8466, 0.6078], ["O", 0.4895, 0.3134, 0.3306], ["Mg", 0.5594, 0.5394, 0.9501], ["Al", 0.6858, 0.6372, 0.7749], ["O", 0.1466, 0.2087, 0.5901], ["O", 0.2927, 0.4354, 0.5073], ["Al", 0.9088, 0.0715, 0.6398], ["O", 0.6582, 0.4356, 0.2004], ["O", 0.4492, 0.3086, 0.8157], ["Mg", 0.5016, 0.4801, 0.3982], ["Mg", 0.1903, 0.799, 0.0298], ["O", 0.0757, 0.3949, 0.7295], ["Al", 0.5142, 0.3136, 0.6717], ["Mg", 0.3715, 0.9855, 0.9102], ["O", 0.025, 0.1615, 0.3144], ["O", 0.9282, 0.0075, 0.5011], ["Mg", 0.2248, 0.7019, 0.2698], ["Al", 0.2159, 0.9288, 0.4421], ["O", 0.5601, 0.8472, 0.2779], ["O", 0.1396, 0.5893, 0.387], ["Al", 0.3472, 0.5275, 0.1309], ["Mg", 0.7091, 0.8728, 0.6065], ["Mg", 0.9997, 0.3292, 0.2858], ["O", 0.9055, 0.2268, 0.6538], ["O", 0.5336, 0.6592, 0.4377], ["O", 0.0421, 0.0254, 0.7134], ["O", 0.1022, 0.8323, 0.485], ["O", 0.1797, 0.3478, 0.2894], ["O", 0.2232, 0.3378, 0.94]]}, "structure_after_r2scan": {"lattice_angstrom": [[10.772, -0.044, 0.013], [-0.044, 11.443, 0.09], [0.013, 0.09, 11.619]], "sites_fractional": [["O", 0.973, 0.9802, 0.1103], ["Mg", 0.6777, 0.9761, 0.3742], ["O", 0.1953, 0.5333, 0.1355], ["Al", 0.7466, 0.5052, 0.3078], ["O", 0.3996, 0.5868, 0.9962], ["O", 0.6973, 0.0481, 0.0848], ["O", 0.1389, 0.0086, 0.333], ["O", 0.015, 0.1459, 0.9639], ["Al", 0.9292, 0.8341, 0.4786], ["Al", 0.1081, 0.0708, 0.0687], ["O", 0.4479, 0.2089, 0.6101], ["O", 0.0124, 0.4162, 0.506], ["O", 0.6744, 0.7888, 0.7724], ["O", 0.6883, 0.1817, 0.8525], ["Mg", 0.8542, 0.8276, 0.8045], ["O", 0.343, 0.8483, 0.398], ["Al", 0.743, 0.6815, 0.115], ["O", 0.8572, 0.3659, 0.9247], ["Al", 0.2425, 0.4687, 0.3557], ["Al", 0.4211, 0.8829, 0.2606], ["Al", 0.4636, 0.1541, 0.3387], ["Al", 0.9602, 0.0359, 0.3495], ["Mg", 0.1452, 0.6795, 0.5377], ["Al", 0.951, 0.2743, 0.0123], ["Al", 0.5261, 0.3386, 0.1879], ["Al", 0.1746, 0.1658, 0.3046], ["O", 0.5826, 0.1897, 0.1942], ["Al", 0.8628, 0.5262, 0.9007], ["Mg", 0.3156, 0.2679, 0.514], ["Al", 0.2055, 0.3411, 0.1184], ["O", 0.8801, 0.8088, 0.6338], ["O", 0.3762, 0.3734, 0.1248], ["O", 0.2059, 0.693, 0.8813], ["O", 0.0381, 0.5381, 0.9122], ["Al", 0.1925, 0.0943, 0.6731], ["O", 0.5311, 0.9821, 0.793], ["O", 0.2744, 0.0034, 0.5774], ["O", 0.6967, 0.5262, 0.8684], ["O", 0.4949, 0.6448, 0.7671], ["Al", 0.9637, 0.8388, 0.1832], ["Mg", 0.82, 0.2864, 0.7691], ["O", 0.9287, 0.6562, 0.4836], ["O", 0.6008, 0.6875, 0.0477], ["O", 0.8026, 0.0694, 0.2986], ["Al", 0.3522, 0.5235, 0.6244], ["Al", 0.6494, 0.7432, 0.3635], ["Al", 0.9002, 0.6548, 0.6393], ["Al", 0.6706, 0.4684, 0.5829], ["O", 0.3084, 0.1645, 0.3869], ["Mg", 0.4606, 0.039, 0.5845], ["O", 0.5925, 0.3575, 0.024], ["O", 0.448, 0.1533, 0.9831], ["O", 0.5464, 0.0657, 0.436], ["O", 0.6793, 0.4682, 0.4365], ["O", 0.0605, 0.6368, 0.6785], ["O", 0.3211, 0.6662, 0.5762], ["O", 0.2842, 0.5071, 0.7662], ["O", 0.7332, 0.655, 0.267], ["Mg", 0.0292, 0.5541, 0.0869], ["Al", 0.5683, 0.2494, 0.9244], ["O", 0.4919, 0.9293, 0.0393], ["Al", 0.5128, 0.8246, 0.7668], ["Al", 0.7438, 0.1504, 0.1885], ["Mg", 0.0457, 0.9957, 0.8677], ["O", 0.1881, 0.1774, 0.1462], ["O", 0.2762, 0.1132, 0.8061], ["O", 0.0411, 0.3687, 0.0955], ["O", 0.8383, 0.5665, 0.0557], ["Al", 0.5214, 0.0618, 0.1043], ["O", 0.7409, 0.8322, 0.452], ["O", 0.9063, 0.4796, 0.2954], ["O", 0.1956, 0.9733, 0.9873], ["O", 0.5031, 0.4592, 0.6108], ["O", 0.0173, 0.8229, 0.8801], ["O", 0.8228, 0.8144, 0.1028], ["Al", 0.6865, 0.0349, 0.8093], ["O", 0.8079, 0.9658, 0.8937], ["O", 0.4248, 0.0356, 0.2288], ["O", 0.3698, 0.5458, 0.2828], ["Al", 0.0557, 0.679, 0.8242], ["Al", 0.3297, 0.2331, 0.8844], ["O", 0.8769, 0.6517, 0.8056], ["O", 0.7584, 0.0158, 0.6754], ["Al", 0.4666, 0.7783, 0.0374], ["O", 0.0732, 0.738, 0.1392], ["O", 0.9385, 0.8716, 0.3228], ["O", 0.3558, 0.7763, 0.1594], ["O", 0.4094, 0.7985, 0.888], ["Mg", 0.7575, 0.4011, 0.0749], ["Al", 0.8173, 0.9574, 0.0418], ["Al", 0.1476, 0.4383, 0.8389], ["O", 0.6862, 0.3466, 0.6731], ["Al", 0.9885, 0.5329, 0.4168], ["O", 0.8411, 0.2594, 0.1334], ["Al", 0.0332, 0.3131, 0.6148], ["Al", 0.4269, 0.76, 0.5065], ["Al", 0.3513, 0.6385, 0.8532], ["O", 0.7398, 0.5929, 0.6381], ["O", 0.5032, 0.851, 0.6097], ["O", 0.4811, 0.3167, 0.3365], ["Mg", 0.5629, 0.5254, 0.9732], ["Al", 0.6631, 0.6343, 0.7675], ["O", 0.1679, 0.2283, 0.6014], ["O", 0.3073, 0.442, 0.4948], ["Al", 0.9077, 0.0668, 0.6264], ["O", 0.6499, 0.4442, 0.2055], ["O", 0.4626, 0.3097, 0.8228], ["Mg", 0.4922, 0.4812, 0.4044], ["Mg", 0.1587, 0.8059, 0.9964], ["O", 0.0385, 0.3732, 0.7522], ["Al", 0.5262, 0.3141, 0.6813], ["Mg", 0.3784, 0.9884, 0.9089], ["O", 0.0126, 0.183, 0.33], ["O", 0.9243, 0.9997, 0.4945], ["Mg", 0.2134, 0.6832, 0.2396], ["Al", 0.21, 0.9361, 0.4524], ["O", 0.5788, 0.8542, 0.2827], ["O", 0.1391, 0.5888, 0.3755], ["Al", 0.3526, 0.5263, 0.1302], ["Mg", 0.7047, 0.8618, 0.6112], ["Mg", 0.9838, 0.3291, 0.2595], ["O", 0.9046, 0.218, 0.6365], ["O", 0.5326, 0.667, 0.439], ["O", 0.0442, 0.0346, 0.7089], ["O", 0.1, 0.8317, 0.4931], ["O", 0.1787, 0.3476, 0.284], ["O", 0.2238, 0.3359, 0.9407]]}, "run_times": ["r²SCAN and HSE06 on the channel's crystal in our DFT code (8 atoms): 8 s on 16 vCPUs (Intel Xeon).", "melt and quench of the insulator on the channel with PET-MAD, 10 runs (295 atoms): 669 to 1,123 s each on 16 vCPUs (AMD EPYC, Intel Xeon).", "r²SCAN relaxation of the stack in our DFT code, 10 runs (391 atoms): 143 to 225 s each on 16 vCPUs (AMD EPYC, Intel Xeon).", "melt, quench and vibrations of the glass with PET-MAD, on its energy's gradient, 6 runs (127 atoms): 3,859 to 5,765 s each on 4 vCPUs (AMD EPYC).", "r²SCAN relaxation of the glass in our DFT code, 6 runs (127 atoms): 131 to 364 s each on 16 vCPUs (AMD EPYC, Intel Xeon).", "levels of the glass in our DFT code, once with HSE06 and twice with dielectric-dependent PBE0, 6 runs (127 atoms): 166 to 451 s each on 16 vCPUs (AMD EPYC, Intel Xeon)."]}